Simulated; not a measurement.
{"title": "Selective deposition: binding and first reactions of MoF₆ [molybdenum hexafluoride] on bare Cu(111)", "notation": "A star marks what is bound to the surface.", "series": [{"series": "Selective deposition: MoF₆ [molybdenum hexafluoride] on each surface", "what_changes": "the surface"}, {"series": "Selective deposition: each precursor on bare Cu(111)", "what_changes": "the precursor"}], "method": {"slab": "The slab was cut from the bulk crystal, with 4 atomic layers. The lowest 2 are held at the bulk's places. For this record DFT relaxed all but the 32 held atoms of the slab's 64 (Cu₆₄), in a periodic cell of 10.07 by 10.07 Å at 120° (0.88 nm²) that is 25 Å high.", "dft": "Plane-wave PAW DFT, with a cutoff of 570 eV (around which the plane waves fade out), a 4×4 mesh of k-points shifted from Γ by 0.5 and 0.5 of a step, Gaussian smearing of 0.2 eV and a dipole correction. Each gas is one molecule in a box, at the same cutoff. Structures were converged on r²SCAN+rVV10's own forces, to 0.03 eV/Å unless a doubt says otherwise, by our optimiser, in which a learned potential only chooses the next point. Each energy is then a single point with a search for lower electronic states, magnetic ones included. The values in optB88-vdW, rev-vdW-DF2 and RPBE are such single points on r²SCAN+rVV10's structures, and not those methods' own minima or saddles. RPBE has no dispersion term, so can put a state that dispersion binds, as it does a large adsorbed molecule, far too high.", "search_for_poses": "Poses of the whole molecule were proposed by the learned potential PET-MAD-S 1.6.0 and another learned potential, from 240 starts and by brief heating. DFT relaxed 6 of the lowest. The bound state is the lowest that stayed whole, of those and of the reactions' own starts, and a lower one may exist.", "search_for_reactions": "The sorts of reaction were chosen by rule, from the molecule's groups and the face's sites. Each was searched with the potential PET-MAD (PET-MAD-S 1.6, learned from r²SCAN without spin), with D3(BJ) added, from many docked starts at a few sites of each kind and from the lowest poses, by climbing from half-made bonds and by driving them. DFT followed the likeliest paths of the likeliest sorts, going by their tops and by how firmly their products are held. A product is its own path's, and a lower one may lie at another site. A saddle has a negative curvature in DFT, and was followed down on both sides. No barrier was searched for between the gas, the bound state and a path's own start. A lower path, or another reaction altogether, may exist.", "warnings": "The optimiser's points go through the program's interface for dynamics, which can warn of a trajectory's energy whenever the search jumps to an unrelated structure. A real change of electronic state at a given structure shows against its single point, and is then listed as a doubt.", "states": "All of these are r²SCAN+rVV10's, unless a key names another method. An atom's number is its place in the cell, and a bonded neighbour is any atom within about 1.3 times the sum of the covalent radii, which at a saddle can be a mere contact. Energies count from the surface before the step, with any arriving gas far away. An imaginary wavenumber is from DFT's curvature along a direction that the optimiser's model gave, so its size is a lower limit. Atoms' moments are Hirshfeld's. Where a molecule has no bound empty level, its LUMO is a state of its box. A d band's centre is taken from 10 eV below the Fermi level to 5 eV above. The dipole is the whole cell's, and is positive where its positive end is on top. Lists of vibrations hold the other atoms still, and so can give a smaller imaginary one. Positions are those of the molecule and the atoms that hold it, with the vacuum along +z."}, "known_errors": ["This method's transition states missed our check against measurements: r²SCAN+rVV10 put 18 of 19, mostly of small molecules on silicon and metals, lower against the gas than experiments do, and was off by 0.38 eV on average (76% of their mean size, or 3.7 decades in a rate at 250 °C), and rev-vdW-DF2 by 0.30 eV (59%). A second check judged r²SCAN+rVV10's mean errors by pass marks that we fixed beforehand. Its measurements are mostly of small molecules, and its desorptions mostly of weakly bound ones, near 200 K. The 55 free-energy barriers to desorption from metals were 22% off, mostly too high, which passes, but is no better than guessing one value for all (rev-vdW-DF2 was 30% off, mostly too low, and misses). Without Au and Ag r²SCAN+rVV10's error is 32%, which would miss. The 31 on bare oxides and graphite were 18% off, which passes (rev-vdW-DF2 was 29% off, and misses). The 20 prefactors of desorption were 1.5 decades off, mostly too high, which only just passes, but is no better than guessing one value for all. The 16 free-energy barriers to a first reaction on metals were 26% off, mostly too low, which misses (rev-vdW-DF2 was 26% off, mostly too low, and misses). The 14 free-energy barriers to a layer's decomposition on metals were 51% off, mostly too high, which misses, and is no better than guessing one value for all (rev-vdW-DF2 was 50% off, and misses). The worst was four times too high, in a perfect layer that left its fragments no free site, and 3 more layers gave no value. The 10 chances that a precursor reacts at a collision were 4.2 decades off, too high in 8, which misses, and is no better than guessing one value for all (rev-vdW-DF2 was 4.0 decades off, too high in 8, and misses). About half of those references are our estimates from the dose that saturates a face, whereas the calculation is for its best site. The 12 chances that H₂ or CH₄ reacts at a collision with a metal were 1.6 decades off, too high in 12, which passes (rev-vdW-DF2 was 1.0 decades off, too high in 10, and passes). The 43 full layers' densities were 27% off, which misses. On metals the outcome was right for 42 of 43 molecules that react on heating, and 18 of 27 that leave whole, which misses. Another 5 of its slowest cases hadn't ended. No rate was checked for a precursor of Mo, Ru or Hf, on a native oxide, or for any precursor on a layer.", "In r²SCAN+rVV10, 39 bound states moved by 0.02 eV on average (1% of the binding), and by 0.2 eV at most. The tops of 34 fastest reactions moved by 0.11 eV (11% of the barrier): four were lower by 0.1 to 0.5 eV, and three were higher, the worst by 0.8 and 1.2 eV. Once a slower reaction's top fell by 0.5 eV, which made it the fastest. Both searches share their potentials and their rules for sites, so they can miss the same path.", "Outside the rates, energies are electronic ones, extrapolated to no smearing, with no zero-point, thermal or entropy terms and no spin–orbit coupling. They hold for this slab and coverage, and the slab's size wasn't varied for this case.", "The face is one ideal slab, without steps, defects or impurities other than any that its description names, and it carries one such molecule in each cell.", "These are calculated steps on ideal slabs, and no forecast of whether or where a film grows, even where the methods agree. A rule that we built on such steps called 22 of 50 published cases of selective deposition rightly (44%), where always saying “no selectivity” gets 25."], "binding": {"value": {"quantity": "adsorption energy, which is negative where it binds. With its sign turned it's the barrier to desorption, if none lies in the way of adsorption", "eV": {"r²SCAN+rVV10": -1.54, "optB88-vdW": -1.04, "rev-vdW-DF2": -0.82, "RPBE": 0.02}, "agreement": "The slab's 3 methods with dispersion agree on the sign, and span 0.72 eV, or 47% of r²SCAN+rVV10's value."}, "relaxed_poses_above_the_lowest_in_r²SCAN+rVV10_eV": "0.00, 0.00, 0.00, 0.00, 0.00, 0.21. These are the relaxations' own energies, before any search for a lower magnetic state.", "held_by": "3 bonds between its F and the face's Cu", "shortest_distances_Å": {"its F to the face's Cu": 2.04}, "its_most_stretched_bond": "Mo–F, by 9%", "states": {"the surface alone": {"bonded_neighbours_Å": {"Cu54": "9 Cu at 2.50 to 2.52", "Cu55": "9 Cu at 2.50 to 2.52"}, "bader_charges_e": {"Cu54": -0.03, "Cu55": -0.03}, "work_function_eV": 4.93, "d_band_centres_from_the_fermi_level_eV": {"Cu54": -2.64, "Cu55": -2.64}, "dipole_e_Å": 0.0}, "the free molecule": {"bonded_neighbours_Å": {"Mo65": "F70 1.83, F71 1.83, F67 1.83, F69 1.83, F68 1.83, F66 1.83", "F66": "Mo65 1.83", "F70": "Mo65 1.83"}, "bader_charges_e": {"Mo65": 3.25, "F66": -0.54, "F70": -0.54}, "homo_lumo_gap_eV": {"r²SCAN+rVV10": 4.87}}, "the bound molecule": {"bonded_neighbours_Å": {"Cu54": "F66 2.04, 9 Cu at 2.50 to 2.57", "Cu55": "F70 2.07, 9 Cu at 2.50 to 2.58", "Mo65": "F71 1.83, F69 1.83, F67 1.86, F68 1.96, F70 1.96, F66 1.98", "F66": "Mo65 1.98, Cu54 2.04", "F70": "Mo65 1.96, Cu55 2.07"}, "bader_charges_e": {"Cu54": 0.18, "Cu55": 0.18, "Mo65": 2.86, "F66": -0.71, "F70": -0.69, "sum over the atoms from the gas": -0.95}, "moments_muB": {"cell": 1.09, "Cu54": 0.0, "Cu55": 0.0, "Mo65": 0.88, "F66": 0.03, "F70": 0.02}, "work_function_eV": 5.93, "dipole_e_Å": -0.48}}, "vibrations": {"method": "r²SCAN+rVV10, harmonic, with imaginary wavenumbers written as negative", "moving_atoms": "F6Mo", "zero_point_energy_less_the_reactants_eV": -0.03, "wavenumbers_per_cm": [702, 681, 662, 493, 450, 392, 297, 287, 265, 254, 230, 214, 178, 165, 127, 102, 90, 69, 34, 30, 29]}, "positions_Å": "Cu54 1.25 7.97 12.18; Cu55 -0.04 10.20 12.18; Cu59 2.54 10.19 12.18; Mo65 1.25 9.41 15.50; F66 1.25 7.89 14.22; F67 1.25 10.87 16.64; F68 2.51 10.24 14.25; F69 2.72 8.68 16.32; F70 -0.01 10.24 14.25; F71 -0.22 8.69 16.31"}, "reactions": [{"sort": "scission of its Mo–F bond", "equation": "MoF₆ → MoF₅* + F*", "reacting_bonds": {"where_the_path's_search_began": "with only the ligand brought to a Cu atom bonded to nine Cu", "bonds_to_break": ["Mo65–F71"], "pairs_that_the_search_drew_together": ["F71–Cu53"]}, "outcome": "One saddle was found on the path.", "values": [{"quantity": "barrier, from the bound molecule to the highest saddle", "eV": {"r²SCAN+rVV10": 0.82, "optB88-vdW": 1.2, "rev-vdW-DF2": 1.2, "RPBE": 1.74}, "agreement": "The slab's 3 methods with dispersion span 0.38 eV, or 46% of r²SCAN+rVV10's value."}, {"quantity": "energy of the highest saddle, from the reactants apart", "eV": {"r²SCAN+rVV10": -0.73, "optB88-vdW": 0.16, "rev-vdW-DF2": 0.38, "RPBE": 1.76}, "agreement": "The slab's 3 methods with dispersion disagree on the sign, and span 1.11 eV, or 152% of r²SCAN+rVV10's value. RPBE, without dispersion, has the opposite sign to r²SCAN+rVV10."}, {"quantity": "reaction energy with all the products on the surface, from the reactants apart", "eV": {"r²SCAN+rVV10": -0.86, "optB88-vdW": 0.05, "rev-vdW-DF2": 0.27, "RPBE": 1.56}, "agreement": "The slab's 3 methods with dispersion disagree on the sign, and span 1.13 eV, or 131% of r²SCAN+rVV10's value. RPBE, without dispersion, has the opposite sign to r²SCAN+rVV10."}], "states": [{"state": "the path's start", "is": "a minimum", "energy_eV": -0.79, "lengths_Å": {"Mo65–F71": 2.19, "F71–Cu53": 2.12}, "bonded_neighbours_Å": {"Cu53": "F71 2.12, 9 Cu at 2.47 to 2.62", "Mo65": "F67 1.86, F66 1.96, F68 1.96, F69 2.03, F70 2.03, F71 2.19, Cu57 2.50, Cu62 3.03, Cu61 3.04", "F71": "Cu53 2.12, Cu56 2.12, Mo65 2.19"}, "bader_charges_e": {"Cu53": 0.19, "Mo65": 2.41, "F71": -0.7, "sum over the atoms from the gas": -1.51}, "moments_muB": {"cell": 1.55, "Cu53": 0.0, "Mo65": 1.22, "F71": 0.02}, "work_function_eV": 6.11, "dipole_e_Å": -0.56, "other_bonds_since_the_reactants": "Cu56–F71, Cu57–Mo65, Cu58–F70, Cu60–F69, Cu61–Mo65, Cu61–F68, Cu62–Mo65 and Cu62–F66 formed"}, {"state": "the saddle", "is": "a saddle", "energy_eV": -0.73, "lengths_Å": {"Mo65–F71": 2.7, "F71–Cu53": 1.99}, "imaginary_wavenumber_per_cm": 82, "bonded_neighbours_Å": {"Cu53": "F71 1.99, 9 Cu at 2.46 to 2.63", "Mo65": "F67 1.85, F68 1.94, F66 1.94, F70 2.01, F69 2.01, Cu57 2.54, Cu61 2.97, Cu62 2.97", "F71": "Cu53 1.99, Cu56 1.99"}, "bader_charges_e": {"Cu53": 0.23, "Mo65": 2.34, "F71": -0.71, "sum over the atoms from the gas": -1.6}, "moments_muB": {"cell": 1.67, "Cu53": 0.0, "Mo65": 1.32, "F71": 0.02}, "work_function_eV": 6.02, "dipole_e_Å": -0.52, "other_bonds_since_the_reactants": "Cu56–F71, Cu57–Mo65, Cu58–F70, Cu60–F69, Cu61–Mo65, Cu61–F68, Cu62–Mo65 and Cu62–F66 formed"}, {"state": "the path's end", "is": "a minimum", "energy_eV": -0.86, "lengths_Å": {"Mo65–F71": 3.74, "F71–Cu53": 2.04}, "bonded_neighbours_Å": {"Cu53": "F71 2.04, 9 Cu at 2.48 to 2.60", "Mo65": "F67 1.85, F66 1.94, F68 1.94, F70 2.04, F69 2.04, Cu57 2.55, Cu62 2.96, Cu61 2.97", "F71": "Cu56 2.04, Cu53 2.04, Cu52 2.06"}, "bader_charges_e": {"Cu53": 0.24, "Mo65": 2.27, "F71": -0.7, "sum over the atoms from the gas": -1.74}, "moments_muB": {"cell": 1.88, "Cu53": 0.01, "Mo65": 1.49, "F71": 0.0}, "work_function_eV": 5.96, "dipole_e_Å": -0.49, "other_bonds_since_the_reactants": "Cu52–F71, Cu56–F71, Cu57–Mo65, Cu58–F70, Cu60–F69, Cu61–Mo65, Cu61–F68, Cu62–Mo65 and 1 more formed"}], "vibrations_at_its_top": {"method": "r²SCAN+rVV10, harmonic, with imaginary wavenumbers written as negative", "moving_atoms": "F6Mo", "zero_point_energy_less_the_reactants_eV": -0.05, "wavenumbers_per_cm": [682, 536, 483, 414, 411, 356, 352, 302, 277, 275, 245, 226, 180, 154, 140, 115, 109, 89, 57, 45, -78]}, "positions_Å": {"the saddle": "Cu53 2.44 5.84 12.16; Cu56 3.75 3.57 12.16; Cu58 3.75 8.00 12.25; Cu60 6.28 3.62 12.25; Cu61 7.58 5.83 12.17; Cu62 6.31 8.03 12.18; Mo65 5.66 6.18 14.40; F66 6.40 7.97 14.31; F67 4.83 5.70 15.99; F68 7.58 5.92 14.31; F69 5.86 4.19 14.20; F70 4.03 7.35 14.20; F71 3.42 4.89 13.62", "the path's end": "Cu52 1.20 3.61 12.18; Cu53 2.48 5.85 12.15; Cu56 3.79 3.60 12.16; Cu58 3.75 8.00 12.24; Cu60 6.28 3.62 12.24; Cu61 7.58 5.82 12.17; Cu62 6.31 8.02 12.18; Mo65 5.68 6.19 14.42; F66 6.34 8.01 14.32; F67 4.82 5.69 15.98; F68 7.59 5.86 14.32; F69 5.64 4.17 14.14; F70 3.91 7.17 14.14; F71 2.53 4.37 13.57"}}], "rates": {"about": "Rates are by transition-state theory, from each named method's energies on r²SCAN+rVV10's structures, with a value for each temperature. The spread is the range of the methods' logarithms. rev-vdW-DF2 and optB88-vdW are close kin, so their agreement shows little. Gases are ideal, with their translation, rigid rotation, symmetry number and spin. Calculated vibrations are r²SCAN+rVV10's harmonic ones, of the whole molecule and of the surface's light atoms that it engages. A small imaginary one counts as real, and any under 50 cm⁻¹ is raised to that. Every site is taken to cover 0.2 nm², to match the calculated one, to ignore its neighbours and to trap each molecule that strikes it while it's empty. Desorption follows from that by detailed balance. “At once” marks a constant over kT/h, about 10¹³ s⁻¹, where this theory fails and no spread is given. A reaction's rate is how fast an unreacted site is converted for good, if that were its only reaction. A product can fall back until its by-product leaves, or until a further step uses it up, which is assumed to take a second. Only the time that a site spends unreacted is counted, so a rate can exceed that step's. The rate includes the wait for a molecule, so it can't exceed the collisions, and methods that all reach that limit may still differ on the barrier. Tunnelling, other conformers and a weakly bound molecule's free gliding are left out, so the spread isn't the whole error. These are single steps on an ideal face, and not rates of growth.", "celsius": [150, 250, 350, 450], "gas_pressure_Pa": 10, "log10_collisions_with_a_site_per_second": [4.2, 4.2, 4.2, 4.1], "the_whole_molecule": {"vibrations": "calculated", "entropy_of_adsorption_J_per_mol_K_at_250_C_and_1_bar": -143, "desorption": {"log10_prefactor_per_second_at_250_C": 15.4, "arrhenius_activation_energy_eV_at_250_C": {"r²SCAN+rVV10": 1.46, "rev-vdW-DF2": 0.73, "optB88-vdW": 0.95}, "log10_rate_constant_per_second": {"r²SCAN+rVV10": [-2.0, 1.4, 3.6, 5.2], "rev-vdW-DF2": [6.7, 8.4, 9.5, 10.3], "optB88-vdW": [4.1, 6.3, 7.7, 8.7], "spread": [8.7, 7.0, 5.9, 5.1]}}, "log10_share_of_sites_taken_if_it_did_not_react": {"r²SCAN+rVV10": [0.0, 0.0, -0.1, -1.1], "rev-vdW-DF2": [-2.4, -4.2, -5.3, -6.1], "optB88-vdW": [-0.2, -2.1, -3.6, -4.6], "spread": [2.4, 4.2, 5.2, 5.0]}}, "reactions": [{"equation": "MoF₆ → MoF₅* + F*", "note": "By r²SCAN+rVV10 at 150 °C its product mostly falls back, so its rate rests on the assumed further step, and would be higher if that is quicker, as when its parts move apart on the metal or one of them desorbs.", "vibrations": "calculated", "over_its_transition_state_from_the_bound_molecule": {"log10_prefactor_per_second_at_250_C": 12.0, "arrhenius_activation_energy_eV_at_250_C": {"r²SCAN+rVV10": 0.81, "rev-vdW-DF2": 1.18, "optB88-vdW": 1.19}, "log10_rate_constant_per_second": {"r²SCAN+rVV10": [2.4, 4.2, 5.5, 6.4], "rev-vdW-DF2": [-2.1, 0.6, 2.4, 3.8], "optB88-vdW": [-2.2, 0.6, 2.4, 3.7], "spread": [4.6, 3.6, 3.1, 2.7]}}, "log10_reverse_rate_constant_per_second": {"r²SCAN+rVV10": [10.1, 10.5, 10.7, 10.8], "rev-vdW-DF2": [10.5, 10.8, 10.9, 11.0], "optB88-vdW": [10.5, 10.7, 10.9, 11.0], "spread": [0.4, 0.3, 0.2, 0.2]}, "log10_rate_of_first_reaching_its_product_per_site_per_second": {"r²SCAN+rVV10": [2.4, 3.9, 4.1, 4.1], "rev-vdW-DF2": [-4.5, -3.6, -2.9, -2.4], "optB88-vdW": [-2.4, -1.5, -1.2, -0.9], "spread": [6.9, 7.5, 7.0, 6.5]}, "log10_rate_per_site_per_second": {"r²SCAN+rVV10": [-7.7, -6.2, -5.3, -5.6], "rev-vdW-DF2": [-15.0, -14.3, -13.8, -13.4], "optB88-vdW": [-12.8, -12.2, -12.1, -11.9], "spread": [7.3, 8.1, 8.5, 7.8]}}]}, "run_times": ["placing of the adsorbate's starts, by geometry alone: 2 s on 4 vCPUs (Intel Xeon).", "relaxations with a learned potential, and not DFT, 2 runs (71 atoms): 2 to 29 s each on one shared H100.", "anneals by molecular dynamics, and relaxations with a learned potential, and not DFT, 2 runs (71 atoms): 31 to 74 s each on one shared H100.", "search for poses with the learned potential PET-MAD-S 1.6.0 and D3 (71 atoms): 740 s on 16 vCPUs (AMD EPYC).", "r²SCAN+rVV10 relaxation, with the learned potential PET-MAD choosing the steps, 7 runs (64 to 71 atoms): 88 to 1,550 s each on 16 vCPUs (AMD EPYC).", "r²SCAN+rVV10 single point, with a search for lower electronic states, 5 runs (64 to 71 atoms): 746 to 4,574 s each on 16 vCPUs (AMD EPYC, Intel Xeon).", "r²SCAN+rVV10 relaxation of a molecule in the DFT code, with the learned potential PET-MAD choosing the steps (7 atoms): 32 s on 8 vCPUs (AMD EPYC).", "r²SCAN+rVV10 single point of a molecule in the DFT code, with a search for lower electronic states (7 atoms): 32 s on 8 vCPUs (AMD EPYC).", "r²SCAN+rVV10 relaxation, with the learned potential PET-MAD choosing the steps, 2 runs (71 atoms): 1,292 to 2,220 s each on 32 vCPUs (AMD EPYC, Intel Xeon).", "r²SCAN+rVV10 single point, with a search for lower electronic states, 5 runs (71 atoms): 368 to 931 s each on 32 vCPUs (AMD EPYC, Intel Xeon).", "search for the step's paths with the learned potential PET-MAD and D3(BJ) (71 atoms): 3,394 s on 16 vCPUs (AMD EPYC).", "r²SCAN+rVV10 search for saddles and their ends in the DFT code, with the learned potential PET-MAD choosing the steps (71 atoms): 6,496 s on 16 vCPUs (AMD EPYC).", "r²SCAN+rVV10 search for saddles and their ends in the DFT code, with the learned potential PET-MAD choosing the steps (71 atoms): 10,473 s on 32 vCPUs (AMD EPYC).", "rev-vdW-DF2 single point of a molecule in the DFT code, with a search for lower electronic states (7 atoms): 16 s on 8 vCPUs (AMD EPYC).", "optB88-vdW single point of a molecule in the DFT code, with a search for lower electronic states (7 atoms): 19 s on 8 vCPUs (AMD EPYC).", "RPBE single point of a molecule in the DFT code, with a search for lower electronic states (7 atoms): 15 s on 8 vCPUs (AMD EPYC).", "rev-vdW-DF2 single point, with a search for lower electronic states (64 atoms): 449 s on 16 vCPUs (AMD EPYC).", "optB88-vdW single point, with a search for lower electronic states (64 atoms): 824 s on 16 vCPUs (Intel Xeon).", "RPBE single point, with a search for lower electronic states (64 atoms): 402 s on 16 vCPUs (Intel Xeon).", "rev-vdW-DF2 single points on 3 structures in the DFT code, with a search for lower electronic states (71 atoms): 1,987 s on 32 vCPUs (Intel Xeon).", "optB88-vdW single points on 3 structures in the DFT code, with a search for lower electronic states (71 atoms): 1,214 s on 32 vCPUs (Intel Xeon).", "RPBE single points on 3 structures in the DFT code, with a search for lower electronic states (71 atoms): 2,277 s on 32 vCPUs (Intel Xeon).", "r²SCAN+rVV10 force constants by finite differences in the DFT code, 3 runs (71 atoms): 3,072 to 11,045 s each on 32 vCPUs (AMD EPYC, Intel Xeon).", "r²SCAN+rVV10 force constants by finite differences in the DFT code (7 atoms): 161 s on 8 vCPUs (AMD EPYC).", "rev-vdW-DF2 single point, with a search for lower electronic states (71 atoms): 624 s on 32 vCPUs (Intel Xeon).", "optB88-vdW single point, with a search for lower electronic states (71 atoms): 392 s on 32 vCPUs (Intel Xeon).", "RPBE single point, with a search for lower electronic states (71 atoms): 758 s on 32 vCPUs (Intel Xeon)."]}